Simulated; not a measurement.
{"material": "P2₁/c Pt₅Se₄(10-2) on R-3m Bi(0001)", "family": "joints between two conductors", "design": {"substrate": "Bi", "film": "Pt5Se4", "fit": 1}, "method": "One abrupt interface between two stoichiometric slabs in vacuum, at 0 K, with the film strained to the substrate. Indices are on the axes of each space group's standard setting. Each crystal was relaxed beforehand in r²SCAN+rVV10 in VASP. The learned potential PET-MAD ranked its faces and endings, and with D3 chose the arrangement, and but for magnetic metals and some other magnets set the film's thinning and inner displacements and each slab's far face, which DFT holds as they are. r²SCAN+rVV10 in our DFT code (PAW, 480 eV, dipole correction) relaxed up to 6 Å on each side of the interface, and the same atoms of each slab alone, for up to three pairs of endings. The values are those of the pair with the highest work of separation less the cost of its two cuts, which is the potential's less what the bare slabs gain in DFT.", "check_against_measurements": {"summary": "The works were compared with published values for 30 pairs. The 6 pairs of solid elements, whose values rest on estimated surface energies, were 0.27 J/m² off (root mean square), but the 24 of a metal on a carbide, nitride or boride, mostly measured as liquid drops and then raised by 28% (the median by which the solid metals' calculated surface energies exceed their liquids' measured surface tensions), were 1.3 J/m² too high on average, and their differences hardly beat predicting none (1.15 against 1.26 J/m²). The work functions of 41 faces, nearly all of elements, were 0.31 eV off, and 0.11 eV too low on average. Works between other compounds, and the distance, are unchecked. About a fifth of the library was added after this comparison: most of its magnets, ordered alloys and semimetals, every crystal of over 24 atoms, and those with Pr, Nd or a noble gas.", "properties": {"work of separation": {"bar": "missed, with an error in a change of 1.18 J/m², against a bar of 0.45 and 1.44 for predicting no change", "least_change_taken_as_resolved": "1.45 J/m²"}, "contact potential": {"bar": "missed, with an error in a change of 0.41 eV, against a bar of 0.30 and 0.82 for predicting no change", "least_change_taken_as_resolved": "0.45 eV"}}}, "warnings": ["Nothing tests how far the two crystals would react in time, or whether this interface could be grown. Other faces, endings or oxygen contents can give very different values."], "caution": "Some of these results are doubtful; see the notes after them.", "substrate": {"formula": "Bi", "space_group": "R-3m", "lattice_lengths_A": [4.524, 4.524, 12.052], "face": "(0001)", "cells_in_the_ending": 1, "outer_planes_before_relaxing": "Bi, Bi at 1.6 Å", "bare_work_function_eV": 4.14}, "film": {"formula": "Pt5Se4", "space_group": "P2_1/c", "lattice_lengths_A": [6.603, 4.636, 11.174], "face": "(10-2)", "cells_in_the_ending": 1, "outer_planes_before_relaxing": "Pt₂Se₂, Se₂ at 0.7 Å, Pt₂ at 1.1 Å, Pt₂ at 1.7 Å", "on_the_relaxed_bare_face": "each element's outermost atom lies at a depth of 0.0 Å for Se and 0.3 Å for Pt", "note": "The lattice lengths are the unstrained crystal's, and the bare levels the strained film's.", "bare_work_function_eV": 5.27}, "fit": "1 cell of Pt₅Se₄(10-2) on 4 of Bi(0001), with [010] along [1-210], in 70.9 Å² and 78 atoms; the film is strained by +0.9% and −2.4% in the plane and +1.1% along its normal", "values": {"work_of_separation_J_per_m2": 0.82, "shortest_distance_across_A": 2.71, "contact_potential_eV": 1.13}, "standard_errors": {}, "definitions": {"work_of_separation_J_per_m2": "The energy to part the interface into two relaxed slabs, with the film still strained.", "shortest_distance_across_A": "The shortest distance between an atom of the substrate and one of the film.", "contact_potential_eV": "The film's work function less the substrate's, on the bare faces that join."}, "search": ["the learned potential PET-MAD, with D3's dispersion, relaxed 32 placings, and has a work of separation of 0.88 J/m² for this one", "Bi ends, before relaxing and in one cell of its face, in Bi, Bi at 1.6 Å", "Pt₅Se₄ ends, before relaxing and in one cell of its face, in Pt₂Se₂, Se₂ at 0.7 Å, Pt₂ at 1.1 Å, Pt₂ at 1.7 Å"], "other_endings": [], "bonding": "shortest distance across 2.71 Å (Pt–Bi, the film's atom first); contacts within 1.17 times their covalent radii and 0.7 Å of both atoms' shortest: Pt–Bi 2.8 per nm² at 2.71 Å", "structure": {"cell_A": [[4.524, 0.0, 0.0], [0.0, 15.671, 0.0], [0.0, 0.0, 38.4]], "symbols": "Bi Bi Bi Bi Bi Bi Bi Bi Bi Bi Bi Bi Bi Bi Bi Bi Bi Bi Bi Bi Bi Bi Bi Bi Se Se Pt Pt Se Se Pt Pt Pt Pt Pt Pt Se Se Pt Pt Se Se Se Se Pt Pt Se Se Pt Pt Pt Pt Pt Pt Se Se Pt Pt Se Se Se Se Pt Pt Se Se Pt Pt Pt Pt Pt Pt Se Se Pt Pt Se Se", "substrate_atoms": 24, "positions_from_the_learned_potential_A": [[4.52, 2.62, 6.86], [2.25, 3.92, 8.46], [2.26, 1.3, 11.01], [0.01, 2.61, 12.61], [0.35, 15.67, 15.05], [2.55, 1.54, 16.42], [2.26, 6.53, 6.86], [4.52, 7.84, 8.46], [4.52, 5.22, 11.01], [2.27, 6.51, 12.63], [1.63, 4.29, 15.24], [3.88, 5.5, 16.96], [4.52, 10.45, 6.86], [2.25, 11.76, 8.46], [2.26, 9.14, 11.01], [4.51, 10.45, 12.6], [4.2, 7.84, 15.02], [2.0, 9.37, 16.4], [2.26, 14.37, 6.86], [4.52, 0.01, 8.46], [4.52, 13.06, 11.01], [2.24, 14.34, 12.63], [2.94, 12.14, 15.26], [0.7, 13.33, 17.0], [2.68, 3.41, 31.54], [1.84, 11.26, 31.54], [0.49, 13.29, 31.17], [4.04, 5.45, 31.17], [1.25, 7.17, 31.01], [3.28, 15.02, 31.01], [4.04, 1.74, 30.33], [0.5, 9.58, 30.33], [3.48, 11.71, 29.76], [1.05, 3.87, 29.76], [2.53, 6.05, 29.17], [2.01, 13.89, 29.17], [0.94, 0.54, 28.79], [3.59, 8.37, 28.79], [1.97, 10.15, 28.25], [2.57, 2.31, 28.25], [3.9, 4.35, 28.02], [0.63, 12.18, 28.02], [2.81, 14.4, 26.85], [1.72, 6.57, 26.85], [0.37, 8.58, 26.66], [4.16, 0.74, 26.66], [1.32, 2.48, 26.16], [3.22, 10.32, 26.17], [4.13, 12.71, 25.69], [0.4, 4.88, 25.7], [3.4, 6.99, 25.11], [1.13, 14.82, 25.11], [2.67, 1.26, 24.52], [1.87, 9.1, 24.53], [0.95, 11.49, 24.05], [3.58, 3.66, 24.06], [1.91, 5.41, 23.57], [2.63, 13.24, 23.56], [3.98, 15.24, 23.38], [0.55, 7.41, 23.38], [2.9, 9.61, 22.17], [1.63, 1.78, 22.18], [0.33, 3.85, 21.98], [4.2, 11.68, 21.97], [1.28, 13.47, 21.44], [3.25, 5.65, 21.44], [4.29, 7.96, 20.98], [0.24, 0.13, 20.99], [3.3, 2.32, 20.47], [1.23, 10.15, 20.46], [2.69, 12.32, 19.88], [1.84, 4.48, 19.89], [1.11, 6.88, 19.2], [3.42, 14.72, 19.21], [1.74, 0.8, 18.9], [2.8, 8.63, 18.88], [4.15, 10.69, 18.72], [0.38, 2.86, 18.73]], "relaxed_positions_A": [[4.52, 2.62, 6.86], [2.25, 3.92, 8.46], [2.26, 1.3, 11.01], [0.01, 2.63, 12.62], [0.27, 15.7, 14.98], [2.5, 1.46, 16.48], [2.26, 6.53, 6.86], [4.52, 7.84, 8.46], [4.52, 5.22, 11.01], [2.26, 6.54, 12.62], [1.88, 4.17, 15.15], [4.15, 5.45, 16.81], [4.52, 10.45, 6.86], [2.25, 11.76, 8.46], [2.26, 9.14, 11.01], [4.51, 10.47, 12.62], [4.27, 7.87, 14.97], [2.03, 9.29, 16.48], [2.26, 14.37, 6.86], [4.52, 0.01, 8.46], [4.52, 13.06, 11.01], [2.26, 14.37, 12.62], [2.66, 12.01, 15.16], [0.39, 13.29, 16.83], [2.68, 3.4, 31.6], [1.84, 11.24, 31.59], [0.49, 13.27, 31.23], [4.04, 5.43, 31.22], [1.25, 7.16, 31.07], [3.28, 15.0, 31.07], [4.04, 1.72, 30.39], [0.5, 9.56, 30.39], [3.48, 11.69, 29.82], [1.05, 3.85, 29.82], [2.53, 6.03, 29.22], [2.0, 13.87, 29.23], [0.94, 0.52, 28.85], [3.59, 8.36, 28.85], [1.97, 10.13, 28.31], [2.57, 2.29, 28.31], [3.9, 4.33, 28.07], [0.63, 12.17, 28.08], [2.81, 14.39, 26.91], [1.72, 6.55, 26.91], [0.37, 8.56, 26.72], [4.16, 0.72, 26.72], [1.32, 2.46, 26.22], [3.22, 10.3, 26.22], [4.13, 12.69, 25.75], [0.4, 4.86, 25.75], [3.4, 6.97, 25.17], [1.13, 14.81, 25.17], [2.67, 1.25, 24.58], [1.87, 9.08, 24.58], [0.95, 11.47, 24.11], [3.58, 3.64, 24.11], [1.9, 5.39, 23.62], [2.63, 13.22, 23.62], [3.99, 15.22, 23.44], [0.54, 7.39, 23.44], [2.89, 9.61, 22.26], [1.64, 1.77, 22.26], [0.32, 3.83, 22.05], [4.21, 11.66, 22.05], [1.29, 13.45, 21.51], [3.24, 5.61, 21.51], [4.27, 7.96, 21.08], [0.26, 0.13, 21.08], [3.28, 2.29, 20.56], [1.25, 10.13, 20.56], [2.71, 12.27, 19.97], [1.82, 4.44, 19.97], [1.12, 6.87, 19.3], [3.41, 14.7, 19.3], [1.72, 0.78, 18.99], [2.81, 8.62, 18.99], [4.18, 10.66, 18.81], [0.35, 2.83, 18.81]], "largest_force_eV_per_A": 0.044}, "notes_on_the_results": {"warnings": ["Bi has few states at its Fermi level, which its faces, strain or doping can therefore move, and it's calculated without spin–orbit coupling."]}, "run_times": ["structure search with the learned potential PET-MAD and D3 (78 atoms): 130 s on 16 vCPUs (AMD EPYC).", "r²SCAN+rVV10 relaxation of a slab in our DFT code, 3 runs (24 to 78 atoms): 90 to 312 s each on 16 vCPUs (Intel Xeon).", "r²SCAN+rVV10 single point of a slab in our DFT code (78 atoms): 325 s on 60 vCPUs (AMD EPYC).", "r²SCAN+rVV10 single point of a slab in our DFT code, 2 runs (24 to 54 atoms): 109 to 371 s each on 16 vCPUs (Intel Xeon)."]}